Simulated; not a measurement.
{"formula": "LaYZn2Ga2", "space_group": "P3m1", "property": "electric field gradients and quadrupole couplings", "method": {"name": "r²SCAN", "program": "dft", "known_error": "In our tests on 74 crystals, 83 quadrupole couplings of various elements lay typically 10% from the measured ones, and within 25% four times in five, though small ones can be far off."}, "notes": ["The gradients are for atoms at rest. Vzz is the tensor's principal value of largest size. A coupling is the size of eQVzz/h, for the isotope's tabulated quadrupole moment Q (Stone, IAEA, INDC(NDS)-0833, 2021). A site's number counts its element's sites in the structure's order."], "caution": "Some of these results are doubtful; see the notes after them.", "values": {"sites": {"La": {"Vzz_1e21_V_per_m2": -2.73, "asymmetry": 0.0, "isotope": "139La", "quadrupole_coupling_size_MHz": 13.6, "highest_NQR_line_MHz": 2.92}, "Y": {"Vzz_1e21_V_per_m2": -1.98, "asymmetry": 0.0}, "Zn1": {"Vzz_1e21_V_per_m2": 4.12, "asymmetry": 0.0, "isotope": "67Zn", "quadrupole_coupling_size_MHz": 12.1, "highest_NQR_line_MHz": 3.64}, "Zn2": {"Vzz_1e21_V_per_m2": 7.42, "asymmetry": 0.0, "isotope": "67Zn", "quadrupole_coupling_size_MHz": 21.9, "highest_NQR_line_MHz": 6.56}, "Ga1": {"Vzz_1e21_V_per_m2": 3.67, "asymmetry": 0.0, "Vzz_axis": "along c", "isotope": "69Ga", "quadrupole_coupling_size_MHz": 15.2, "highest_NQR_line_MHz": 7.59}, "Ga2": {"Vzz_1e21_V_per_m2": 4.35, "asymmetry": 0.0, "Vzz_axis": "along c", "isotope": "69Ga", "quadrupole_coupling_size_MHz": 18.0, "highest_NQR_line_MHz": 8.99}}}, "structure": {"cell": {"a": 4.44, "c": 7.58}, "sites": [["La", "1a", 0, 0, 0], ["Y", "1a", 0, 0, 0.4978], ["Zn", "1b", "1/3", "2/3", 0.3015], ["Zn", "1c", "2/3", "1/3", 0.75], ["Ga", "1b", "1/3", "2/3", 0.7019], ["Ga", "1c", "2/3", "1/3", 0.2377]], "relaxed_in": "r²SCAN", "starting_structure": "a calculated one from the Open Quantum Materials Database"}, "ground_state": {"method": "r²SCAN", "program": "dft", "energy_above_hull_meV_per_atom": 0, "magnetic_order": "none"}, "notes_on_the_results": {"notes": ["By Löwdin's projections, Ga1's p orbital along the axis of Vzz holds 0.97 electrons, and the two across it 1.04 each on average; Ga2's p orbital along the axis of Vzz holds 0.90 electrons, and the two across it 1.01 each on average. These counts move charge from anions to cations, so they compare only between sites with like neighbours, and to about 0.03 electron. In our tests an imbalance of under 0.2 electron followed the gradient poorly.", "At La, Y, Zn1 and Zn2, a coarser mesh of k-points may change the gradient by up to a quarter, or by 0.04 × 10²¹ V/m² where it is small."]}, "run_times": {"this_property": ["r²SCAN single point with electric field gradients (6 atoms, 3,600 k-points): 25 s on 16 vCPUs (AMD EPYC).", "r²SCAN single point with electric field gradients (6 atoms, 1,764 k-points): 41 s on 4 vCPUs (AMD EPYC).", "r²SCAN single point (6 atoms, 847 k-points): 28 s on 4 vCPUs (AMD EPYC).", "Together these used 11 vCPU-minutes."]}}